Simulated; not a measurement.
{"material": "amorphous Zr₀.₉Al₀.₁O₁.₆₇N₀.₁₉ on GaN", "family": "amorphous insulators on GaN and silicon carbide", "design": {"channel": "GaN", "host": "Zr", "guest": "Al", "share": 0.1, "nitrogen": 0.1}, "what": "one periodic stack of amorphous Zr₀.₉Al₀.₁O₁.₆₇N₀.₁₉ and GaN(0001), with two interfaces", "formula": "Al4Ga120Zr34H18N128O71", "method": "Quenched from the melt with the learned potential PET-MAD, and partly relaxed in r²SCAN with the channel's inner planes held. The barriers use this stack's line-up, HSE06 edges for the channel, and dielectric-dependent PBE0 edges for the vibrating glass. The channel is two mirrored halves, whose backs are capped with hydrogen and face each other across a gap.", "check_against_measurements": {"summary": "Barriers for holes were compared with 18 photoemission values from three groups, mostly of simple oxides on GaN. A change of insulator within one group's values was 0.63 eV off, against 1.03 eV for predicting no change, but among the metal oxides alone it was hardly better than predicting no change. Barriers for electrons failed the same check (1.6 eV off, no better than no change), and oxynitrides, the interface's own dipole and the other properties are unchecked.", "properties": {"barrier for holes": {"bar": "missed, with an error in a change of 0.63 eV, where 0.5 was allowed and predicting no change gives 1.03", "least_change_taken_as_resolved": "0.65 eV"}}, "failed": {"barrier for electrons": "an error in a change of 1.63 eV, against a bar of 0.50 and 1.60 for predicting no change"}}, "known_limit": "Against 12 measured cases on GaN and SiC, ten of this method's conduction edges were within about 0.8 eV, as often high as low. MgO's was about 3 eV too low, and that of an oxide of Al and Ti 1.5 eV too high. So a change in the barrier for electrons between insulators was no better than predicting none.", "caveats": ["By our own rule, a cell is partly crystallised if its cations' strongest Bragg peak is over half a perfect crystal's. Glassy ones have 0.15 to 0.4 of it, and some lie between.", "The hybrid's gaps of these glasses can miss those of real films by about 2 eV either way. Silica's is 9.9 eV against a measured 8.9 (Afanas'ev and Stesmans, 2000), and MgO's barriers on GaN are 2.3 eV for holes and 0.1 for electrons, against a measured 1.2 and 2.8 (Supardan and colleagues, 2019)."], "against_photoemission": "This very pair wasn't compared. In the check's ZrO₂ on GaN, the insulator's conduction edge over the channel's valence edge is 0.32 eV below one group's measured value, and the barrier for holes is 0.75 eV above one group's measured value. Nitrogen moves the valence edge, and this design may miss by another amount.", "quench_ps": 13.8, "partly_crystallised": false, "strongest_bragg_peak_of_the_cations": 0.475, "barriers_ev": {"electrons": 0.993, "holes": 0.674}, "r2scan_gap_at_one_k_point_ev": 2.255, "largest_force_left_ev_angstrom": 0.439, "structure_from_learned_potential": {"lattice_angstrom": [[9.567, 5.524, 0.0], [-9.567, 5.524, 0.0], [0.0, 0.0, 44.494]], "sites_fractional": [["Ga", 0.0012, 0.5025, 0.6302], ["Ga", 0.1693, 0.8385, 0.6287], ["Ga", 0.0004, 0.0008, 0.6293], ["Ga", 0.1639, 0.3339, 0.6299], ["Ga", 0.3353, 0.6655, 0.6296], ["Ga", 0.3338, 0.17, 0.6303], ["Ga", 0.5042, 0.5011, 0.6341], ["Ga", 0.6631, 0.8292, 0.6326], ["Ga", 0.5003, 0.0005, 0.6299], ["Ga", 0.667, 0.3329, 0.6313], ["Ga", 0.8363, 0.668, 0.6308], ["Ga", 0.8332, 0.1631, 0.6314], ["N", 0.169, 0.6694, 0.6165], ["N", 0.3355, 0.0044, 0.6156], ["N", 0.1661, 0.1684, 0.6159], ["N", 0.3361, 0.4984, 0.6166], ["N", 0.5015, 0.8327, 0.6159], ["N", 0.5006, 0.3354, 0.6167], ["N", 0.6678, 0.666, 0.6173], ["N", 0.8303, 0.9956, 0.617], ["N", 0.6691, 0.1666, 0.6168], ["N", 0.8336, 0.5005, 0.6166], ["N", 0.9999, 0.8343, 0.6154], ["N", 0.9967, 0.3335, 0.6162], ["Ga", 0.1671, 0.6668, 0.5722], ["Ga", 0.334, 0.001, 0.5719], ["Ga", 0.1669, 0.1671, 0.5721], ["Ga", 0.3346, 0.4996, 0.5727], ["Ga", 0.5008, 0.8332, 0.5723], ["Ga", 0.5002, 0.3343, 0.5728], ["Ga", 0.6663, 0.6663, 0.5731], ["Ga", 0.8322, 0.999, 0.5727], ["Ga", 0.6674, 0.167, 0.5727], ["Ga", 0.833, 0.4999, 0.5725], ["Ga", 0.9993, 0.8331, 0.5718], ["Ga", 0.9993, 0.3331, 0.5723], ["N", 0.0, 0.5, 0.5578], ["N", 0.1667, 0.8333, 0.5578], ["N", 0.0, 0.0, 0.5578], ["N", 0.1667, 0.3333, 0.5578], ["N", 0.3333, 0.6667, 0.5578], ["N", 0.3333, 0.1667, 0.5578], ["N", 0.5, 0.5, 0.5578], ["N", 0.6667, 0.8333, 0.5578], ["N", 0.5, 0.0, 0.5578], ["N", 0.6667, 0.3333, 0.5578], ["N", 0.8333, 0.6667, 0.5578], ["N", 0.8333, 0.1667, 0.5578], ["Ga", 0.0, 0.5, 0.5138], ["Ga", 0.1667, 0.8333, 0.5138], ["Ga", 0.0, 0.0, 0.5138], ["Ga", 0.1667, 0.3333, 0.5138], ["Ga", 0.3333, 0.6667, 0.5138], ["Ga", 0.3333, 0.1667, 0.5138], ["Ga", 0.5, 0.5, 0.5138], ["Ga", 0.6667, 0.8333, 0.5138], ["Ga", 0.5, 0.0, 0.5138], ["Ga", 0.6667, 0.3333, 0.5138], ["Ga", 0.8333, 0.6667, 0.5138], ["Ga", 0.8333, 0.1667, 0.5138], ["N", 0.1667, 0.6667, 0.4995], ["N", 0.3333, 1.0, 0.4995], ["N", 0.1667, 0.1667, 0.4995], ["N", 0.3333, 0.5, 0.4995], ["N", 0.5, 0.8333, 0.4995], ["N", 0.5, 0.3333, 0.4995], ["N", 0.6667, 0.6667, 0.4995], ["N", 0.8333, 1.0, 0.4995], ["N", 0.6667, 0.1667, 0.4995], ["N", 0.8333, 0.5, 0.4995], ["N", 0.0, 0.8333, 0.4995], ["N", 1.0, 0.3333, 0.4995], ["Ga", 0.1667, 0.6667, 0.4555], ["Ga", 0.3333, 1.0, 0.4555], ["Ga", 0.1667, 0.1667, 0.4555], ["Ga", 0.3333, 0.5, 0.4555], ["Ga", 0.5, 0.8333, 0.4555], ["Ga", 0.5, 0.3333, 0.4555], ["Ga", 0.6667, 0.6667, 0.4555], ["Ga", 0.8333, 1.0, 0.4555], ["Ga", 0.6667, 0.1667, 0.4555], ["Ga", 0.8333, 0.5, 0.4555], ["Ga", 0.0, 0.8333, 0.4555], ["Ga", 1.0, 0.3333, 0.4555], ["N", 0.0, 0.5, 0.4411], ["N", 0.1667, 0.8333, 0.4411], ["N", 0.0, 0.0, 0.4411], ["N", 0.1667, 0.3333, 0.4411], ["N", 0.3333, 0.6667, 0.4411], ["N", 0.3333, 0.1667, 0.4411], ["N", 0.5, 0.5, 0.4411], ["N", 0.6667, 0.8333, 0.4411], ["N", 0.5, 0.0, 0.4411], ["N", 0.6667, 0.3333, 0.4411], ["N", 0.8333, 0.6667, 0.4411], ["N", 0.8333, 0.1667, 0.4411], ["Ga", 0.0, 0.5, 0.3971], ["Ga", 0.1667, 0.8333, 0.3971], ["Ga", 0.0, 0.0, 0.3971], ["Ga", 0.1667, 0.3333, 0.3971], ["Ga", 0.3333, 0.6667, 0.3971], ["Ga", 0.3333, 0.1667, 0.3971], ["Ga", 0.5, 0.5, 0.3971], ["Ga", 0.6667, 0.8333, 0.3971], ["Ga", 0.5, 0.0, 0.3971], ["Ga", 0.6667, 0.3333, 0.3971], ["Ga", 0.8333, 0.6667, 0.3971], ["Ga", 0.8333, 0.1667, 0.3971], ["N", 0.1667, 0.6667, 0.3827], ["N", 0.3333, 1.0, 0.3827], ["N", 0.1667, 0.1667, 0.3827], ["N", 0.3333, 0.5, 0.3827], ["N", 0.5, 0.8333, 0.3827], ["N", 0.5, 0.3333, 0.3827], ["N", 0.6667, 0.6667, 0.3827], ["N", 0.8333, 1.0, 0.3827], ["N", 0.6667, 0.1667, 0.3827], ["N", 0.8333, 0.5, 0.3827], ["N", 0.0, 0.8333, 0.3827], ["N", 1.0, 0.3333, 0.3827], ["H", 0.3333, 1.0, 0.3598], ["H", 0.1667, 0.1667, 0.3598], ["H", 0.3333, 0.5, 0.3598], ["H", 0.5, 0.8333, 0.3598], ["H", 0.6667, 0.6667, 0.3598], ["H", 0.6667, 0.1667, 0.3598], ["H", 0.8333, 0.5, 0.3598], ["H", 0.0, 0.8333, 0.3598], ["H", 1.0, 0.3333, 0.3598], ["Ga", 0.9996, 0.4995, 0.0026], ["Ga", 0.1696, 0.8364, 0.0016], ["Ga", 0.0002, 0.0008, 0.0004], ["Ga", 0.1659, 0.3347, 0.9993], ["Ga", 0.3357, 0.6636, 0.9975], ["Ga", 0.3342, 0.1678, 0.9999], ["Ga", 0.5046, 0.5033, 0.9993], ["Ga", 0.6684, 0.8387, 0.0024], ["Ga", 0.4992, 0.001, 0.9991], ["Ga", 0.6695, 0.3322, 0.0019], ["Ga", 0.8394, 0.6676, 0.0011], ["Ga", 0.833, 0.1675, 0.9981], ["N", 0.1708, 0.6679, 0.0138], ["N", 0.3358, 0.0032, 0.0142], ["N", 0.1681, 0.1682, 0.0137], ["N", 0.3344, 0.4987, 0.0139], ["N", 0.4974, 0.8328, 0.0138], ["N", 0.4998, 0.3336, 0.0145], ["N", 0.6718, 0.6711, 0.0142], ["N", 0.8365, 0.0044, 0.0151], ["N", 0.6659, 0.1633, 0.0148], ["N", 0.834, 0.5009, 0.0157], ["N", 0.0038, 0.8365, 0.0153], ["N", 0.9993, 0.3321, 0.0146], ["Ga", 0.1681, 0.6669, 0.0581], ["Ga", 0.3344, 0.0011, 0.0584], ["Ga", 0.1671, 0.1672, 0.058], ["Ga", 0.3334, 0.4998, 0.0577], ["Ga", 0.4988, 0.833, 0.058], ["Ga", 0.4996, 0.3334, 0.0582], ["Ga", 0.6672, 0.6669, 0.0583], ["Ga", 0.8343, 0.0015, 0.0585], ["Ga", 0.6668, 0.1657, 0.0582], ["Ga", 0.8332, 0.5001, 0.0592], ["Ga", 0.0005, 0.8341, 0.0588], ["Ga", 0.9996, 0.3321, 0.0583], ["N", 0.0, 0.5, 0.0728], ["N", 0.1667, 0.8333, 0.0728], ["N", 0.0, 0.0, 0.0728], ["N", 0.1667, 0.3333, 0.0728], ["N", 0.3333, 0.6667, 0.0728], ["N", 0.3333, 0.1667, 0.0728], ["N", 0.5, 0.5, 0.0728], ["N", 0.6667, 0.8333, 0.0728], ["N", 0.5, 0.0, 0.0728], ["N", 0.6667, 0.3333, 0.0728], ["N", 0.8333, 0.6667, 0.0728], ["N", 0.8333, 0.1667, 0.0728], ["Ga", 0.0, 0.5, 0.1167], ["Ga", 0.1667, 0.8333, 0.1167], ["Ga", 0.0, 0.0, 0.1167], ["Ga", 0.1667, 0.3333, 0.1167], ["Ga", 0.3333, 0.6667, 0.1167], ["Ga", 0.3333, 0.1667, 0.1167], ["Ga", 0.5, 0.5, 0.1167], ["Ga", 0.6667, 0.8333, 0.1167], ["Ga", 0.5, 0.0, 0.1167], ["Ga", 0.6667, 0.3333, 0.1167], ["Ga", 0.8333, 0.6667, 0.1167], ["Ga", 0.8333, 0.1667, 0.1167], ["N", 0.1667, 0.6667, 0.1311], ["N", 0.3333, 1.0, 0.1311], ["N", 0.1667, 0.1667, 0.1311], ["N", 0.3333, 0.5, 0.1311], ["N", 0.5, 0.8333, 0.1311], ["N", 0.5, 0.3333, 0.1311], ["N", 0.6667, 0.6667, 0.1311], ["N", 0.8333, 1.0, 0.1311], ["N", 0.6667, 0.1667, 0.1311], ["N", 0.8333, 0.5, 0.1311], ["N", 0.0, 0.8333, 0.1311], ["N", 1.0, 0.3333, 0.1311], ["Ga", 0.1667, 0.6667, 0.1751], ["Ga", 0.3333, 1.0, 0.1751], ["Ga", 0.1667, 0.1667, 0.1751], ["Ga", 0.3333, 0.5, 0.1751], ["Ga", 0.5, 0.8333, 0.1751], ["Ga", 0.5, 0.3333, 0.1751], ["Ga", 0.6667, 0.6667, 0.1751], ["Ga", 0.8333, 1.0, 0.1751], ["Ga", 0.6667, 0.1667, 0.1751], ["Ga", 0.8333, 0.5, 0.1751], ["Ga", 0.0, 0.8333, 0.1751], ["Ga", 1.0, 0.3333, 0.1751], ["N", 0.0, 0.5, 0.1895], ["N", 0.1667, 0.8333, 0.1895], ["N", 0.0, 0.0, 0.1895], ["N", 0.1667, 0.3333, 0.1895], ["N", 0.3333, 0.6667, 0.1895], ["N", 0.3333, 0.1667, 0.1895], ["N", 0.5, 0.5, 0.1895], ["N", 0.6667, 0.8333, 0.1895], ["N", 0.5, 0.0, 0.1895], ["N", 0.6667, 0.3333, 0.1895], ["N", 0.8333, 0.6667, 0.1895], ["N", 0.8333, 0.1667, 0.1895], ["Ga", 0.0, 0.5, 0.2335], ["Ga", 0.1667, 0.8333, 0.2335], ["Ga", 0.0, 0.0, 0.2335], ["Ga", 0.1667, 0.3333, 0.2335], ["Ga", 0.3333, 0.6667, 0.2335], ["Ga", 0.3333, 0.1667, 0.2335], ["Ga", 0.5, 0.5, 0.2335], ["Ga", 0.6667, 0.8333, 0.2335], ["Ga", 0.5, 0.0, 0.2335], ["Ga", 0.6667, 0.3333, 0.2335], ["Ga", 0.8333, 0.6667, 0.2335], ["Ga", 0.8333, 0.1667, 0.2335], ["N", 0.1667, 0.6667, 0.2479], ["N", 0.3333, 1.0, 0.2479], ["N", 0.1667, 0.1667, 0.2479], ["N", 0.3333, 0.5, 0.2479], ["N", 0.5, 0.8333, 0.2479], ["N", 0.5, 0.3333, 0.2479], ["N", 0.6667, 0.6667, 0.2479], ["N", 0.8333, 1.0, 0.2479], ["N", 0.6667, 0.1667, 0.2479], ["N", 0.8333, 0.5, 0.2479], ["N", 0.0, 0.8333, 0.2479], ["N", 1.0, 0.3333, 0.2479], ["H", 0.3333, 1.0, 0.2708], ["H", 0.1667, 0.1667, 0.2708], ["H", 0.3333, 0.5, 0.2708], ["H", 0.5, 0.8333, 0.2708], ["H", 0.6667, 0.6667, 0.2708], ["H", 0.6667, 0.1667, 0.2708], ["H", 0.8333, 0.5, 0.2708], ["H", 0.0, 0.8333, 0.2708], ["H", 1.0, 0.3333, 0.2708], ["Zr", 0.3186, 0.4756, 0.6955], ["Zr", 0.4771, 0.4829, 0.7581], ["O", 0.5006, 0.6241, 0.7975], ["O", 0.0716, 0.056, 0.7755], ["Zr", 0.7987, 0.7996, 0.9375], ["O", 0.6411, 0.6812, 0.7451], ["Zr", 0.4177, 0.9425, 0.8128], ["Zr", 0.0438, 0.2363, 0.8574], ["Zr", 0.031, 0.6856, 0.6991], ["O", 0.1255, 0.9471, 0.7249], ["O", 0.3285, 0.1607, 0.9558], ["O", 0.7368, 0.3307, 0.7821], ["O", 0.6457, 0.3179, 0.6718], ["O", 0.8755, 0.1661, 0.7808], ["O", 0.2647, 0.7613, 0.8339], ["O", 0.3502, 0.3445, 0.9099], ["Zr", 0.9602, 0.3388, 0.7007], ["O", 0.357, 0.7901, 0.7758], ["O", 0.245, 0.2307, 0.8546], ["O", 0.4961, 0.9931, 0.9561], ["O", 0.1677, 0.0123, 0.9061], ["O", 0.8513, 0.6762, 0.6731], ["O", 0.3142, 0.1622, 0.6726], ["O", 0.4039, 0.6374, 0.7313], ["Zr", 0.8344, 0.5305, 0.7617], ["O", 0.1191, 0.2444, 0.8123], ["Zr", 0.5539, 0.2928, 0.805], ["O", 0.1394, 0.426, 0.7261], ["Zr", 0.1823, 0.084, 0.8174], ["O", 0.8877, 0.9295, 0.9042], ["N", 0.2439, 0.4587, 0.7782], ["O", 0.1216, 0.9038, 0.8428], ["O", 0.9964, 0.9985, 0.9585], ["Zr", 0.3141, 0.4332, 0.8184], ["Zr", 0.196, 0.5981, 0.7537], ["O", 0.3948, 0.1355, 0.8329], ["Zr", 0.4411, 0.2944, 0.8704], ["O", 0.6204, 0.7121, 0.9107], ["Zr", 0.443, 0.8275, 0.6986], ["O", 0.1854, 0.8446, 0.9594], ["O", 0.995, 0.4999, 0.9608], ["Al", 0.5871, 0.8139, 0.8834], ["N", 0.5119, 0.5023, 0.678], ["Al", 0.1656, 0.0097, 0.6867], ["O", 0.4803, 0.9693, 0.6701], ["O", 0.4048, 0.686, 0.886], ["O", 0.4894, 0.1089, 0.78], ["Al", 0.6589, 0.0075, 0.9434], ["O", 0.8772, 0.6913, 0.9599], ["O", 0.6453, 0.498, 0.7891], ["Zr", 0.8095, 0.5013, 0.876], ["Al", 0.9019, 0.0429, 0.6949], ["Zr", 0.211, 0.6389, 0.8717], ["N", 0.2445, 0.7736, 0.7209], ["Zr", 0.2989, 0.9547, 0.7462], ["O", 0.7695, 0.8595, 0.7897], ["Zr", 0.9636, 0.3325, 0.9327], ["O", 0.0168, 0.0135, 0.6718], ["O", 0.6298, 0.4436, 0.7328], ["N", 0.8167, 0.1677, 0.9555], ["O", 0.152, 0.8556, 0.67], ["O", 0.0447, 0.5834, 0.7838], ["Zr", 0.7052, 0.6758, 0.8151], ["N", 0.607, 0.9681, 0.7946], ["Zr", 0.4194, 0.5618, 0.9271], ["Zr", 0.7651, 0.0052, 0.8225], ["O", 0.4776, 0.1592, 0.902], ["O", 0.0903, 0.5348, 0.9082], ["Zr", 0.9773, 0.8677, 0.8742], ["O", 0.3442, 0.6537, 0.6715], ["O", 0.19, 0.4548, 0.8522], ["O", 0.3516, 0.3512, 0.7262], ["O", 0.833, 0.8956, 0.7192], ["O", 0.3781, 0.3044, 0.7906], ["Zr", 0.6747, 0.1576, 0.875], ["O", 0.0432, 0.2318, 0.9035], ["N", 0.5228, 0.51, 0.9572], ["O", 0.3456, 0.6406, 0.9564], ["O", 0.8206, 0.6828, 0.8521], ["O", 0.1398, 0.317, 0.9573], ["N", 0.895, 0.7114, 0.7899], ["O", 0.9784, 0.5226, 0.7298], ["O", 0.8574, 0.1524, 0.6729], ["Zr", 0.0757, 0.2481, 0.7648], ["O", 0.4288, 0.1172, 0.7231], ["Zr", 0.3267, 0.9855, 0.926], ["O", 0.5056, 0.4526, 0.8407], ["Zr", 0.9235, 0.8691, 0.7565], ["O", 0.6703, 0.8235, 0.8481], ["O", 0.5806, 0.9429, 0.7338], ["Zr", 0.5046, 0.302, 0.6998], ["O", 0.2177, 0.9252, 0.7908], ["O", 0.0017, 0.5147, 0.6725], ["O", 0.6556, 0.3209, 0.8499], ["O", 0.6634, 0.3291, 0.9613], ["O", 0.6249, 0.4457, 0.8981], ["Zr", 0.7007, 0.6815, 0.6997], ["Zr", 0.5524, 0.7988, 0.7665], ["O", 0.8886, 0.6938, 0.7295], ["Zr", 0.0563, 0.6737, 0.934], ["O", 0.9241, 0.6891, 0.9038], ["Zr", 0.6931, 0.143, 0.7611], ["O", 0.8198, 0.3446, 0.9002], ["O", 0.7877, 0.2508, 0.7251], ["O", 0.1497, 0.3511, 0.6711], ["O", 0.9769, 0.022, 0.8439], ["O", 0.6849, 0.8709, 0.9604], ["O", 0.2312, 0.8032, 0.9038], ["N", 0.8397, 0.1778, 0.8512], ["O", 0.9919, 0.1706, 0.7228], ["Zr", 0.0646, 0.7219, 0.8155], ["O", 0.6357, 0.9784, 0.9038], ["Zr", 0.5288, 0.3445, 0.9373], ["Zr", 0.1404, 0.1549, 0.9312], ["O", 0.5451, 0.9963, 0.8496], ["O", 0.0029, 0.5885, 0.8522], ["O", 0.6549, 0.8134, 0.6751]]}, "structure_after_r2scan": {"lattice_angstrom": [[9.567, 5.524, 0.0], [-9.567, 5.524, 0.0], [0.0, 0.0, 44.494]], "sites_fractional": [["Ga", 0.9969, 0.4986, 0.6306], ["Ga", 0.1649, 0.8348, 0.6296], ["Ga", 0.9955, 0.9988, 0.6291], ["Ga", 0.1614, 0.333, 0.63], ["Ga", 0.3335, 0.6663, 0.6302], ["Ga", 0.3287, 0.1657, 0.6303], ["Ga", 0.5, 0.5, 0.634], ["Ga", 0.667, 0.8319, 0.6314], ["Ga", 0.4969, 0.9974, 0.6307], ["Ga", 0.6613, 0.3299, 0.6312], ["Ga", 0.8326, 0.6651, 0.6302], ["Ga", 0.8297, 0.1618, 0.6305], ["N", 0.1652, 0.6668, 0.6169], ["N", 0.3312, 0.0004, 0.6159], ["N", 0.1626, 0.1667, 0.616], ["N", 0.333, 0.4988, 0.6167], ["N", 0.501, 0.8315, 0.6163], ["N", 0.4953, 0.3328, 0.6168], ["N", 0.6652, 0.6644, 0.6169], ["N", 0.8301, 0.9975, 0.6155], ["N", 0.6644, 0.1642, 0.6168], ["N", 0.8297, 0.497, 0.6165], ["N", 0.9971, 0.8325, 0.6155], ["N", 0.9943, 0.3319, 0.6161], ["Ga", 0.1667, 0.6667, 0.5725], ["Ga", 0.3335, 0.0005, 0.5722], ["Ga", 0.1665, 0.167, 0.5722], ["Ga", 0.3343, 0.4999, 0.5728], ["Ga", 0.5007, 0.8332, 0.5725], ["Ga", 0.4994, 0.334, 0.5729], ["Ga", 0.6659, 0.6661, 0.5729], ["Ga", 0.8326, 0.9995, 0.572], ["Ga", 0.6665, 0.1665, 0.5727], ["Ga", 0.8326, 0.4994, 0.5725], ["Ga", 0.9994, 0.8331, 0.5719], ["Ga", 0.9992, 0.3332, 0.5723], ["N", 0.0, 0.5, 0.5578], ["N", 0.1667, 0.8333, 0.5578], ["N", 0.0, 0.0, 0.5578], ["N", 0.1667, 0.3333, 0.5578], ["N", 0.3333, 0.6667, 0.5578], ["N", 0.3333, 0.1667, 0.5578], ["N", 0.5, 0.5, 0.5578], ["N", 0.6667, 0.8333, 0.5578], ["N", 0.5, 0.0, 0.5578], ["N", 0.6667, 0.3333, 0.5578], ["N", 0.8333, 0.6667, 0.5578], ["N", 0.8333, 0.1667, 0.5578], ["Ga", 0.0, 0.5, 0.5138], ["Ga", 0.1667, 0.8333, 0.5138], ["Ga", 0.0, 0.0, 0.5138], ["Ga", 0.1667, 0.3333, 0.5138], ["Ga", 0.3333, 0.6667, 0.5138], ["Ga", 0.3333, 0.1667, 0.5138], ["Ga", 0.5, 0.5, 0.5138], ["Ga", 0.6667, 0.8333, 0.5138], ["Ga", 0.5, 0.0, 0.5138], ["Ga", 0.6667, 0.3333, 0.5138], ["Ga", 0.8333, 0.6667, 0.5138], ["Ga", 0.8333, 0.1667, 0.5138], ["N", 0.1667, 0.6667, 0.4995], ["N", 0.3333, 1.0, 0.4995], ["N", 0.1667, 0.1667, 0.4995], ["N", 0.3333, 0.5, 0.4995], ["N", 0.5, 0.8333, 0.4995], ["N", 0.5, 0.3333, 0.4995], ["N", 0.6667, 0.6667, 0.4995], ["N", 0.8333, 1.0, 0.4995], ["N", 0.6667, 0.1667, 0.4995], ["N", 0.8333, 0.5, 0.4995], ["N", 0.0, 0.8333, 0.4995], ["N", 1.0, 0.3333, 0.4995], ["Ga", 0.1667, 0.6667, 0.4555], ["Ga", 0.3333, 1.0, 0.4555], ["Ga", 0.1667, 0.1667, 0.4555], ["Ga", 0.3333, 0.5, 0.4555], ["Ga", 0.5, 0.8333, 0.4555], ["Ga", 0.5, 0.3333, 0.4555], ["Ga", 0.6667, 0.6667, 0.4555], ["Ga", 0.8333, 1.0, 0.4555], ["Ga", 0.6667, 0.1667, 0.4555], ["Ga", 0.8333, 0.5, 0.4555], ["Ga", 0.0, 0.8333, 0.4555], ["Ga", 1.0, 0.3333, 0.4555], ["N", 0.0, 0.5, 0.4411], ["N", 0.1667, 0.8333, 0.4411], ["N", 0.0, 0.0, 0.4411], ["N", 0.1667, 0.3333, 0.4411], ["N", 0.3333, 0.6667, 0.4411], ["N", 0.3333, 0.1667, 0.4411], ["N", 0.5, 0.5, 0.4411], ["N", 0.6667, 0.8333, 0.4411], ["N", 0.5, 0.0, 0.4411], ["N", 0.6667, 0.3333, 0.4411], ["N", 0.8333, 0.6667, 0.4411], ["N", 0.8333, 0.1667, 0.4411], ["Ga", 0.0, 0.5, 0.3971], ["Ga", 0.1667, 0.8333, 0.3971], ["Ga", 0.0, 0.0, 0.3971], ["Ga", 0.1667, 0.3333, 0.3971], ["Ga", 0.3333, 0.6667, 0.3971], ["Ga", 0.3333, 0.1667, 0.3971], ["Ga", 0.5, 0.5, 0.3971], ["Ga", 0.6667, 0.8333, 0.3971], ["Ga", 0.5, 0.0, 0.3971], ["Ga", 0.6667, 0.3333, 0.3971], ["Ga", 0.8333, 0.6667, 0.3971], ["Ga", 0.8333, 0.1667, 0.3971], ["N", 0.1667, 0.6667, 0.3827], ["N", 0.3333, 1.0, 0.3827], ["N", 0.1667, 0.1667, 0.3827], ["N", 0.3333, 0.5, 0.3827], ["N", 0.5, 0.8333, 0.3827], ["N", 0.5, 0.3333, 0.3827], ["N", 0.6667, 0.6667, 0.3827], ["N", 0.8333, 1.0, 0.3827], ["N", 0.6667, 0.1667, 0.3827], ["N", 0.8333, 0.5, 0.3827], ["N", 0.0, 0.8333, 0.3827], ["N", 1.0, 0.3333, 0.3827], ["H", 0.3333, 1.0, 0.3598], ["H", 0.1667, 0.1667, 0.3598], ["H", 0.3333, 0.5, 0.3598], ["H", 0.5, 0.8333, 0.3598], ["H", 0.6667, 0.6667, 0.3598], ["H", 0.6667, 0.1667, 0.3598], ["H", 0.8333, 0.5, 0.3598], ["H", 0.0, 0.8333, 0.3598], ["H", 1.0, 0.3333, 0.3598], ["Ga", 0.0012, 0.5012, 0.002], ["Ga", 0.1697, 0.8362, 0.0011], ["Ga", 0.0019, 0.0014, 0.0007], ["Ga", 0.1657, 0.3331, 0.9984], ["Ga", 0.337, 0.6629, 0.9962], ["Ga", 0.3356, 0.1679, 0.9999], ["Ga", 0.5065, 0.5047, 0.9988], ["Ga", 0.6695, 0.8383, 0.0021], ["Ga", 0.4995, 0.0003, 0.9994], ["Ga", 0.6713, 0.3329, 0.0017], ["Ga", 0.8394, 0.6681, 0.0011], ["Ga", 0.8335, 0.1675, 0.9983], ["N", 0.173, 0.6687, 0.0133], ["N", 0.336, 0.0023, 0.0143], ["N", 0.1694, 0.1686, 0.0137], ["N", 0.3348, 0.4981, 0.0131], ["N", 0.4981, 0.8317, 0.0135], ["N", 0.5019, 0.3348, 0.0142], ["N", 0.6728, 0.6717, 0.0143], ["N", 0.8374, 0.0041, 0.0151], ["N", 0.6662, 0.1636, 0.0149], ["N", 0.8358, 0.5021, 0.0156], ["N", 0.0044, 0.8362, 0.0152], ["N", 0.0007, 0.3334, 0.0142], ["Ga", 0.1686, 0.6671, 0.0578], ["Ga", 0.3343, 0.0008, 0.0583], ["Ga", 0.1672, 0.1674, 0.0579], ["Ga", 0.3333, 0.4998, 0.0573], ["Ga", 0.4987, 0.8326, 0.0578], ["Ga", 0.4999, 0.3338, 0.058], ["Ga", 0.6673, 0.667, 0.0583], ["Ga", 0.8343, 0.0013, 0.0585], ["Ga", 0.6668, 0.1658, 0.0583], ["Ga", 0.8335, 0.5003, 0.059], ["Ga", 0.0006, 0.834, 0.0587], ["Ga", 0.9999, 0.3325, 0.058], ["N", 0.0, 0.5, 0.0728], ["N", 0.1667, 0.8333, 0.0728], ["N", 0.0, 0.0, 0.0728], ["N", 0.1667, 0.3333, 0.0728], ["N", 0.3333, 0.6667, 0.0728], ["N", 0.3333, 0.1667, 0.0728], ["N", 0.5, 0.5, 0.0728], ["N", 0.6667, 0.8333, 0.0728], ["N", 0.5, 0.0, 0.0728], ["N", 0.6667, 0.3333, 0.0728], ["N", 0.8333, 0.6667, 0.0728], ["N", 0.8333, 0.1667, 0.0728], ["Ga", 0.0, 0.5, 0.1167], ["Ga", 0.1667, 0.8333, 0.1167], ["Ga", 0.0, 0.0, 0.1167], ["Ga", 0.1667, 0.3333, 0.1167], ["Ga", 0.3333, 0.6667, 0.1167], ["Ga", 0.3333, 0.1667, 0.1167], ["Ga", 0.5, 0.5, 0.1167], ["Ga", 0.6667, 0.8333, 0.1167], ["Ga", 0.5, 0.0, 0.1167], ["Ga", 0.6667, 0.3333, 0.1167], ["Ga", 0.8333, 0.6667, 0.1167], ["Ga", 0.8333, 0.1667, 0.1167], ["N", 0.1667, 0.6667, 0.1311], ["N", 0.3333, 1.0, 0.1311], ["N", 0.1667, 0.1667, 0.1311], ["N", 0.3333, 0.5, 0.1311], ["N", 0.5, 0.8333, 0.1311], ["N", 0.5, 0.3333, 0.1311], ["N", 0.6667, 0.6667, 0.1311], ["N", 0.8333, 1.0, 0.1311], ["N", 0.6667, 0.1667, 0.1311], ["N", 0.8333, 0.5, 0.1311], ["N", 0.0, 0.8333, 0.1311], ["N", 1.0, 0.3333, 0.1311], ["Ga", 0.1667, 0.6667, 0.1751], ["Ga", 0.3333, 1.0, 0.1751], ["Ga", 0.1667, 0.1667, 0.1751], ["Ga", 0.3333, 0.5, 0.1751], ["Ga", 0.5, 0.8333, 0.1751], ["Ga", 0.5, 0.3333, 0.1751], ["Ga", 0.6667, 0.6667, 0.1751], ["Ga", 0.8333, 1.0, 0.1751], ["Ga", 0.6667, 0.1667, 0.1751], ["Ga", 0.8333, 0.5, 0.1751], ["Ga", 0.0, 0.8333, 0.1751], ["Ga", 1.0, 0.3333, 0.1751], ["N", 0.0, 0.5, 0.1895], ["N", 0.1667, 0.8333, 0.1895], ["N", 0.0, 0.0, 0.1895], ["N", 0.1667, 0.3333, 0.1895], ["N", 0.3333, 0.6667, 0.1895], ["N", 0.3333, 0.1667, 0.1895], ["N", 0.5, 0.5, 0.1895], ["N", 0.6667, 0.8333, 0.1895], ["N", 0.5, 0.0, 0.1895], ["N", 0.6667, 0.3333, 0.1895], ["N", 0.8333, 0.6667, 0.1895], ["N", 0.8333, 0.1667, 0.1895], ["Ga", 0.0, 0.5, 0.2335], ["Ga", 0.1667, 0.8333, 0.2335], ["Ga", 0.0, 0.0, 0.2335], ["Ga", 0.1667, 0.3333, 0.2335], ["Ga", 0.3333, 0.6667, 0.2335], ["Ga", 0.3333, 0.1667, 0.2335], ["Ga", 0.5, 0.5, 0.2335], ["Ga", 0.6667, 0.8333, 0.2335], ["Ga", 0.5, 0.0, 0.2335], ["Ga", 0.6667, 0.3333, 0.2335], ["Ga", 0.8333, 0.6667, 0.2335], ["Ga", 0.8333, 0.1667, 0.2335], ["N", 0.1667, 0.6667, 0.2479], ["N", 0.3333, 1.0, 0.2479], ["N", 0.1667, 0.1667, 0.2479], ["N", 0.3333, 0.5, 0.2479], ["N", 0.5, 0.8333, 0.2479], ["N", 0.5, 0.3333, 0.2479], ["N", 0.6667, 0.6667, 0.2479], ["N", 0.8333, 1.0, 0.2479], ["N", 0.6667, 0.1667, 0.2479], ["N", 0.8333, 0.5, 0.2479], ["N", 0.0, 0.8333, 0.2479], ["N", 1.0, 0.3333, 0.2479], ["H", 0.3333, 1.0, 0.2708], ["H", 0.1667, 0.1667, 0.2708], ["H", 0.3333, 0.5, 0.2708], ["H", 0.5, 0.8333, 0.2708], ["H", 0.6667, 0.6667, 0.2708], ["H", 0.6667, 0.1667, 0.2708], ["H", 0.8333, 0.5, 0.2708], ["H", 0.0, 0.8333, 0.2708], ["H", 1.0, 0.3333, 0.2708], ["Zr", 0.3121, 0.4802, 0.696], ["Zr", 0.4551, 0.4468, 0.7595], ["O", 0.4852, 0.5988, 0.7984], ["O", 0.0624, 0.0367, 0.7762], ["Zr", 0.8102, 0.8088, 0.9371], ["O", 0.5943, 0.6411, 0.742], ["Zr", 0.405, 0.9179, 0.8136], ["Zr", 0.0289, 0.2331, 0.8563], ["Zr", 0.0075, 0.6666, 0.6995], ["O", 0.1023, 0.9466, 0.7246], ["O", 0.3379, 0.1637, 0.9571], ["O", 0.717, 0.3066, 0.7839], ["O", 0.6295, 0.309, 0.6714], ["O", 0.8577, 0.1413, 0.7794], ["O", 0.2445, 0.7549, 0.837], ["O", 0.3518, 0.3537, 0.9101], ["Zr", 0.9426, 0.3184, 0.7016], ["O", 0.3419, 0.752, 0.7814], ["O", 0.2253, 0.2173, 0.8538], ["O", 0.4967, 0.9911, 0.9567], ["O", 0.2273, 0.0689, 0.9043], ["O", 0.8415, 0.6634, 0.6723], ["O", 0.3002, 0.1489, 0.6723], ["O", 0.3734, 0.645, 0.7292], ["Zr", 0.8138, 0.5015, 0.7616], ["O", 0.1038, 0.2338, 0.8113], ["Zr", 0.5346, 0.2703, 0.8086], ["O", 0.122, 0.408, 0.7268], ["Zr", 0.1602, 0.0628, 0.8199], ["O", 0.9304, 0.9425, 0.9047], ["N", 0.2413, 0.435, 0.7758], ["O", 0.0622, 0.8694, 0.8435], ["O", 0.9982, 0.9952, 0.9588], ["Zr", 0.3016, 0.4109, 0.8196], ["Zr", 0.1796, 0.579, 0.7558], ["O", 0.374, 0.104, 0.8363], ["Zr", 0.4137, 0.2601, 0.8741], ["O", 0.641, 0.7292, 0.9069], ["Zr", 0.4001, 0.8277, 0.7021], ["O", 0.1787, 0.8443, 0.959], ["O", 0.9979, 0.5041, 0.9603], ["Al", 0.5795, 0.8237, 0.8796], ["N", 0.5054, 0.5071, 0.6777], ["Al", 0.1473, 0.9991, 0.6863], ["O", 0.4674, 0.9632, 0.6704], ["O", 0.4033, 0.681, 0.8851], ["O", 0.466, 0.0856, 0.7816], ["Al", 0.6587, 0.0054, 0.944], ["O", 0.8758, 0.6925, 0.9596], ["O", 0.6249, 0.4699, 0.7885], ["Zr", 0.8024, 0.483, 0.8773], ["Al", 0.8635, 0.0106, 0.6929], ["Zr", 0.2029, 0.6318, 0.8731], ["N", 0.2112, 0.7695, 0.7268], ["Zr", 0.2641, 0.9556, 0.749], ["O", 0.7462, 0.8327, 0.787], ["Zr", 0.9603, 0.3298, 0.9334], ["O", 0.9994, 0.0009, 0.6714], ["O", 0.6111, 0.4075, 0.734], ["N", 0.8166, 0.1641, 0.956], ["O", 0.1415, 0.8437, 0.6713], ["O", 0.0264, 0.5585, 0.7854], ["Zr", 0.6866, 0.6482, 0.8123], ["N", 0.5915, 0.9496, 0.7938], ["Zr", 0.4377, 0.5717, 0.9258], ["Zr", 0.7601, 0.9992, 0.82], ["O", 0.4894, 0.1439, 0.9017], ["O", 0.0643, 0.5293, 0.9067], ["Zr", 0.8927, 0.8337, 0.8672], ["O", 0.3375, 0.6613, 0.6722], ["O", 0.183, 0.4492, 0.8511], ["O", 0.3414, 0.3402, 0.7237], ["O", 0.8069, 0.8767, 0.7223], ["O", 0.3561, 0.2702, 0.791], ["Zr", 0.6637, 0.1424, 0.8752], ["O", 0.0358, 0.2316, 0.9023], ["N", 0.5361, 0.5173, 0.9569], ["O", 0.3513, 0.6383, 0.955], ["O", 0.7851, 0.6289, 0.8487], ["O", 0.1336, 0.3092, 0.9567], ["N", 0.8762, 0.6879, 0.7884], ["O", 0.9611, 0.5074, 0.73], ["O", 0.8449, 0.1453, 0.6718], ["Zr", 0.0614, 0.2271, 0.7635], ["O", 0.41, 0.0942, 0.723], ["Zr", 0.3291, 0.9857, 0.927], ["O", 0.4806, 0.4082, 0.8399], ["Zr", 0.9066, 0.8513, 0.7572], ["O", 0.6987, 0.8171, 0.8494], ["O", 0.5561, 0.9259, 0.734], ["Zr", 0.4881, 0.2834, 0.7002], ["O", 0.2003, 0.9018, 0.7942], ["O", 0.9889, 0.5019, 0.6728], ["O", 0.6422, 0.2956, 0.8503], ["O", 0.6726, 0.3353, 0.961], ["O", 0.6124, 0.4246, 0.8977], ["Zr", 0.6935, 0.6759, 0.6991], ["Zr", 0.5302, 0.7754, 0.7656], ["O", 0.8602, 0.6724, 0.7288], ["Zr", 0.0442, 0.6755, 0.9328], ["O", 0.9014, 0.6774, 0.9019], ["Zr", 0.6682, 0.1223, 0.7612], ["O", 0.8081, 0.3161, 0.8998], ["O", 0.7691, 0.2361, 0.7258], ["O", 0.1498, 0.3543, 0.6708], ["O", 0.9577, 0.0187, 0.841], ["O", 0.6847, 0.8666, 0.96], ["O", 0.222, 0.7996, 0.9044], ["N", 0.8259, 0.1698, 0.8476], ["O", 0.967, 0.1489, 0.7211], ["Zr", 0.0437, 0.6992, 0.817], ["O", 0.6412, 0.9771, 0.9047], ["Zr", 0.5303, 0.3448, 0.9387], ["Zr", 0.1312, 0.15, 0.929], ["O", 0.547, 0.9448, 0.8518], ["O", 0.9889, 0.5643, 0.852], ["O", 0.7025, 0.8403, 0.6729]]}, "definitions": "The barrier for holes is the channel's valence edge less the insulator's, and that for electrons is the insulator's conduction edge less the channel's. By our own rule, the glass's valence edge passes over one filled level for every 20 anions, which in oxides usually puts it 0.2 to 0.7 eV under the highest, and with nitrogen can put it further. Its conduction edge passes over up to as many empty levels that are spread over fewer than ten atoms.", "run_times": ["r²SCAN and HSE06 on the channel's crystal (4 atoms): 11 s on 16 vCPUs (Intel Xeon).", "melt, quench and vibrations of the glass with PET-MAD, 6 runs (103 atoms): 1,138 to 2,050 s each on 4 vCPUs (AMD EPYC, Intel Xeon).", "r²SCAN relaxation of the glass in the DFT code, 6 runs (103 atoms): 181 to 484 s each on 16 vCPUs (AMD EPYC, Intel Xeon).", "levels of the glass in the DFT code, once with HSE06 and twice with dielectric-dependent PBE0, 6 runs (103 atoms): 314 to 489 s each on 16 vCPUs (Intel Xeon).", "melt and quench of the insulator on the channel with PET-MAD, 10 runs (285 atoms): 748 to 1,606 s each on 16 vCPUs (AMD EPYC, Intel Xeon).", "r²SCAN relaxation of the stack in the DFT code, 10 runs (375 atoms): 506 to 958 s each on 16 vCPUs (Intel Xeon)."]}